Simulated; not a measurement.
{"material": "amorphous Pb₄₆Ga₄₀Te₁₄ oxide", "nominal_atomic_percent": {"Ga": 17.09, "O": 57.26, "Pb": 19.66, "Te": 5.98}, "how_its_cells_were_made": "The learned potential PET-MAD-S 1.6 cooled 6 melts of about 100 atoms (starting temperature 3400 to 3800 K) at 75 to 84 K/ps, with its pressure corrected to DFT's, to 45% of their starting temperature, and then to 300 K in a few ps. VASP, in r²SCAN+rVV10 without spin, then relaxed each glass's atoms and volume at 0 K. Springs kept the hot anions from pairing. So fast a quench leaves more disorder than a real glass has, and the composition may really crystallise or unmix.", "cell": "Number 3 of 6. One cell's values scatter about the glass's.", "atoms_in_the_cell": {"Ga": 18, "O": 59, "Pb": 20, "Te": 6}, "structure": {"method": "A learned potential's quench, last relaxed in r²SCAN+rVV10 by our DFT code.", "cubic_cell_side_angstrom": 12.073, "positions_angstrom": {"Ga": [[0.1, 9.94, 11.57], [0.7, 3.5, 3.0], [2.68, 10.85, 10.09], [2.68, 8.05, 0.05], [7.09, 6.99, 1.28], [10.43, 7.6, 6.2], [7.78, 2.25, 4.49], [9.88, 8.31, 0.9], [5.71, 5.47, 3.68], [4.32, 9.18, 8.52], [0.58, 5.5, 5.37], [5.28, 8.99, 11.42], [10.6, 11.12, 1.81], [11.03, 1.05, 8.07], [4.88, 3.46, 5.8], [11.01, 2.45, 5.35], [3.81, 2.62, 3.2], [2.73, 5.74, 2.69]], "O": [[7.24, 11.41, 9.41], [9.25, 9.94, 1.39], [4.23, 1.59, 1.77], [11.76, 10.67, 3.18], [1.66, 5.99, 6.77], [10.84, 8.67, 11.39], [8.87, 6.81, 0.83], [11.45, 9.04, 5.83], [6.78, 5.37, 2.07], [10.41, 6.45, 7.75], [3.66, 2.26, 4.99], [8.59, 7.43, 9.76], [5.85, 8.8, 9.57], [5.63, 10.84, 11.8], [2.92, 0.23, 11.17], [6.32, 7.53, 11.8], [6.76, 6.7, 8.01], [4.34, 6.54, 2.99], [6.79, 3.2, 5.75], [11.64, 0.7, 5.33], [4.67, 5.21, 5.37], [3.47, 10.79, 8.42], [2.71, 6.65, 10.89], [0.81, 7.74, 9.13], [0.14, 1.8, 2.63], [8.06, 4.09, 8.79], [11.34, 3.91, 10.16], [7.08, 6.37, 4.65], [0.69, 1.47, 8.63], [5.32, 3.67, 3.28], [4.68, 2.83, 7.54], [10.15, 1.17, 9.73], [10.55, 11.41, 7.65], [3.48, 7.54, 8.18], [10.55, 8.95, 8.65], [9.26, 8.04, 3.74], [11.47, 11.49, 0.24], [2.0, 6.73, 1.34], [9.52, 0.27, 2.61], [6.7, 8.28, 2.6], [1.68, 6.26, 4.1], [10.6, 2.62, 7.14], [7.94, 0.68, 5.48], [9.56, 2.87, 4.29], [3.51, 9.23, 10.57], [2.49, 3.88, 2.65], [11.24, 7.47, 1.92], [4.19, 8.74, 0.9], [7.6, 0.71, 11.89], [5.97, 11.12, 4.17], [11.74, 4.63, 2.07], [8.56, 7.93, 6.29], [0.32, 3.67, 4.86], [0.8, 10.81, 10.1], [1.39, 9.26, 0.6], [5.64, 9.06, 7.07], [7.48, 2.02, 2.69], [5.46, 0.31, 6.69], [10.97, 6.18, 5.13]], "Pb": [[9.54, 11.0, 9.89], [7.44, 11.62, 2.03], [3.33, 1.04, 7.03], [9.85, 2.34, 2.02], [8.44, 5.2, 6.86], [3.5, 11.69, 1.11], [6.94, 5.86, 10.15], [6.85, 2.17, 7.85], [0.38, 9.88, 7.74], [1.08, 0.22, 3.82], [3.39, 7.0, 5.75], [4.56, 8.83, 3.03], [9.36, 3.14, 10.51], [0.28, 3.74, 8.28], [0.81, 8.53, 2.94], [6.23, 3.23, 1.29], [0.1, 5.93, 0.35], [0.56, 1.16, 10.94], [10.19, 10.92, 5.22], [9.81, 5.82, 3.06]], "Te": [[10.5, 7.29, 9.53], [7.21, 8.53, 8.13], [7.58, 8.19, 4.5], [2.17, 6.47, 9.07], [6.71, 11.31, 5.84], [6.26, 0.21, 10.71]]}}, "density": {"method": "The volume that VASP's r²SCAN+rVV10 gave after the learned potential's quench.", "known_error": "It was 4% from the measured density (root mean square) in 45 oxide glasses and dense films.", "g_per_cm3": 6.71}, "thermal_conductivity": {"method": "Calculated by the harmonic theory of Allen and Feldman, in r²SCAN+rVV10 without spin, by our plane-wave PAW DFT code. That relaxed the cell's atoms again at its volume, to 0.003 eV/Å, and found its force constants by perturbation theory, at 500 eV and Γ. They were interpolated to 4×4×4 wavevectors, with the long-ranged forces of the Born charges. A mode's diffusivity sums its couplings to the others by the heat flux, and we gave that sum's delta function a Gaussian's standard deviation of 0.8 meV, which is four spacings of the lower half of the modes. The modes have Bose–Einstein statistics, and the structure is frozen at every temperature. Anharmonicity, the long free paths of sound waves, any electrons' heat and a film's interfaces are left out.", "known_error": "It usually reads low, and it failed its check on films. For about 55 bulk oxide glasses at room temperature, it gave a median 0.8 of the measured value, and 0.65 to 1.1 for eight in ten. About a quarter of those were measured as diffusivities, which we multiplied by our own heat capacities. For 19 oxide and nitride films the median was 0.8 too, but that range was 0.5 to 1.6, and it predicted the changes between one laboratory's films no better than assuming none. In–Zn and In–Ga–Zn oxides read 0.45 to 0.75, and no oxide of Hf or Zr could be checked. Other temperatures are nearly unchecked, and the cold values can be much lower still, as Si₃N₄'s was at 100 K.", "cautions": ["Some of these results are doubtful; see the notes after them."], "at_300_k_w_per_m_k": 0.383, "along_x_y_and_z_at_300_k_w_per_m_k": [0.388, 0.36, 0.401], "by_temperature_w_per_m_k": {"100 K": 0.232, "150 K": 0.293, "200 K": 0.334, "250 K": 0.363, "300 K": 0.383, "400 K": 0.408, "500 K": 0.421, "600 K": 0.429}, "notes_on_the_results": {"cautions": ["In this cell, some interpolated modes away from Γ are imaginary, and are left out."]}}, "dielectric_response": {"method": "Perturbation theory in r²SCAN+rVV10 by our DFT code, on a shifted 2×2×2 mesh, with the ions' part from the harmonic modes at Γ. One soft mode can dominate that part in a cell.", "known_error": "These weren't themselves checked against measurements. In 356 oxide cells both constants were a median 2% above those of a method in VASP, whose static constant erred by about 25% against measured oxides. That one was 1.6 to 1.8 times too high for five of nine films with much La or Zr, and only 0.4 to 0.6 of the four highest measured constants, those of Nb₂O₅, SrTa₂O₆, LaLuO₃ and a bismuth borate.", "electronic_dielectric_constant": 4.3, "static_dielectric_constant": 18.6, "mean_born_charges_e": {"Ga": 2.91, "O": -2.22, "Pb": 2.82, "Te": 3.69}}, "run_times": ["r²SCAN+rVV10 relaxation, perturbation theory with a field and Allen–Feldman sums in our DFT code (103 atoms): 864 s on 16 vCPUs (AMD EPYC)."]}